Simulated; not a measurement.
{"formula": "BaAu", "space_group": "Pnma", "property": "Raman spectrum", "method": {"name": "harmonic modes at Γ, from force constants by perturbation theory in r²SCAN", "program": "The DFT code, with our own scripts for the modes and their symmetries", "known_error": "In our tests on 8 metals, half of 23 measured Raman lines were met within 2.1%, but three were 13 to 15% off."}, "notes": ["The lines' areas aren't calculated.", "The k-points can move a metal's low modes far: in our tests a denser mesh raised one by half in one metal, and made a large imaginary one real in another.", "The values leave out spin–orbit coupling."], "caution": "Some of these results are doubtful; see the notes after them.", "values": {"lines_allowed_by_symmetry": 12, "strongest_line_cm-1": null, "strongest_line_percent_of_area": null, "strongest_line_efficiency_1e-9_per_cm_per_sr": null, "total_efficiency_1e-9_per_cm_per_sr": null, "lines": [{"frequency_cm-1": 39, "symmetry": "Ag", "kinetic_energy_and_motion": "Au 59%, Ba 41%"}, {"frequency_cm-1": 41, "symmetry": "B1g", "kinetic_energy_and_motion": "Au 80%, Ba 20%"}, {"frequency_cm-1": 46, "symmetry": "B2g", "kinetic_energy_and_motion": "Au 91%"}, {"frequency_cm-1": 53, "symmetry": "B3g", "kinetic_energy_and_motion": "Au 100%"}, {"frequency_cm-1": 55, "symmetry": "Ag", "kinetic_energy_and_motion": "Au 97%"}, {"frequency_cm-1": 59, "symmetry": "B3g", "kinetic_energy_and_motion": "Ba 100%"}, {"frequency_cm-1": 61, "symmetry": "B2g", "kinetic_energy_and_motion": "Au 98%"}, {"frequency_cm-1": 68, "symmetry": "Ag", "kinetic_energy_and_motion": "Ba 65%, Au 35%"}, {"frequency_cm-1": 74, "symmetry": "Ag", "kinetic_energy_and_motion": "Ba 91%"}, {"frequency_cm-1": 89, "symmetry": "B1g", "kinetic_energy_and_motion": "Ba 80%, Au 20%"}, {"frequency_cm-1": 95, "symmetry": "B2g", "kinetic_energy_and_motion": "Ba 94%"}, {"frequency_cm-1": 100, "symmetry": "B2g", "kinetic_energy_and_motion": "Ba 96%"}], "optical_modes_by_where_symmetry_allows_them": {"Raman": "4Ag + 2B1g + 4B2g + 2B3g", "infrared": "3B1u + B2u + 3B3u", "neither Raman nor infrared": "2Au"}}, "structure": {"cell": {"a": 8.364, "b": 5.002, "c": 6.403}, "sites": [["Ba", "4c", 0.1857, 0.25, 0.14], ["Au", "4c", 0.0381, 0.25, 0.6378]], "relaxed_in": "r²SCAN", "starting_structure": "a measured one from the Crystallography Open Database"}, "ground_state": {"method": "r²SCAN", "program": "dft", "energy_above_hull_meV_per_atom": 0, "magnetic_order": "none"}, "notes_on_the_results": {"notes": ["In r²SCAN the crystal has no gap, so any laser would be in resonance.", "A separate calculation of its harmonic spectrum, by frozen waves, found no imaginary mode at its own wavevectors."]}, "run_times": {"this_property": ["r²SCAN DFPT Γ-point phonons with their ground state (8 atoms, 336 k-points): 7.9 min on 16 vCPUs (AMD EPYC)."]}}